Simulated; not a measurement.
{"formula": "Ca5Ga6O14", "space_group": "Cmc2_1", "property": "point defect", "of": {"defect": "interstitial Ga"}, "method": {"name": "HSE06 supercell at one k-point, with the atoms held where r²SCAN left them after a search in PBEsol, and corrected for its size", "program": "VASP 6.6.1, with our DFT code for the band gap and the permittivities, and pydefect 0.10.1 for the correction", "known_error": "This sort of defect wasn't checked systematically, but donors' levels deeper than 0.1 eV were 0.3 eV from measured ones on average, and anion vacancies' 0.5 eV."}, "notes": ["Charges from +3 to +1 were calculated, in a supercell of 100 atoms whose images lie 11.3 Å apart. There, at one mean-value k-point, away from Γ, VASP relaxed eight defect structures with PBEsol, and then, with r²SCAN, the best at each charge that the defect held. A relaxation stops, often at its first step in the second functional, once it is predicted to gain under 4 meV more in the first or 8 meV in the second, and that gain is counted. One that runs out of steps may have up to 50 meV left. The size correction (after Kumagai and Oba) uses a static permittivity of 7.8 to 11.8 by axis.", "Only its likeliest places were calculated, so a lower one may have been missed. Only the nearest neighbours are listed, so longer bonds may be left out.", "The remaining notes are on the crystal's structure and ground state.", "The gap in r²SCAN is typically 20 to 30% too narrow, by our tests."], "caution": "Some of these results are doubtful; see the notes after them.", "structure": {"cell": {"a": 11.49, "b": 11.269, "c": 10.473}, "sites": [["Ca", "4a", 0, 0.0268, 0], ["Ca", "8b", 0.1427, 0.316, 0.0452], ["Ca", "8b", 0.1586, 0.3999, 0.4974], ["Ga", "4a", 0, 0.1997, 0.3049], ["Ga", "4a", 0, 0.4997, 0.2799], ["Ga", "8b", 0.1437, 0.1453, 0.7371], ["Ga", "8b", 0.244, 0.097, 0.2687], ["O", "4a", 0, 0.1129, 0.6723], ["O", "4a", 0, 0.2005, 0.1314], ["O", "4a", 0, 0.3534, 0.3672], ["O", "4a", 0, 0.4884, 0.1082], ["O", "8b", 0.1253, 0.1245, 0.3794], ["O", "8b", 0.1263, 0.4342, 0.8665], ["O", "8b", 0.1608, 0.1494, 0.9096], ["O", "8b", 0.2138, 0.2781, 0.6626], ["O", "8b", 0.2346, 0.028, 0.654]], "relaxed_in": "r²SCAN", "starting_structure": "a calculated one from the Materials Project"}, "values": {"host_band_gap_eV": 4.91, "stable_charges": null, "transition_levels": [{"charges": "+3/+1", "above_valence_band_eV": 3.04, "below_conduction_band_eV": 1.87}, {"charges": "+1/0", "above_valence_band_eV": null, "below_conduction_band_eV": null}]}, "ground_state": {"method": "r²SCAN", "program": "our DFT code", "energy_above_hull_meV_per_atom": 2, "magnetic_order": "none"}, "notes_on_the_results": {"notes": ["VASP then ran HSE06 on three of the defect's structures and on the perfect cell, with the atoms held. Those are the states that were stable in r²SCAN or might become so, and the hybrid hasn't tested any other charge. The valence-band top is the perfect cell's highest level, moved by r²SCAN's step from its k-point to the true top, and the gap of 4.9 eV is HSE06's by our DFT code.", "The study in r²SCAN has these doubts. No charge more negative than +1 was calculated. The defect may rearrange again to take more carriers, so which of those are stable isn't known. The hybrid ran only on its structures, so a level beside a charge of 0 isn't settled here either.", "As the Fermi level rises through the gap, the defect's charge seems to go from +3 to +1, then 0. (+3/+1) lies 3.04 eV above the valence-band top and 1.87 eV below the conduction-band bottom. It takes more than one electron at once (negative U), and there the charge +2 lies 0.46 eV higher. (+1/0) is shallow: no supercell had that charge, and a hydrogen-like model with a calculated band mass of 0.39 free-electron masses binds it by roughly 0.05 eV. No negative state was found to be stable in the gap.", "Counting from the valence-band top, the study from r²SCAN's energies, in the same gap, has (+3/+1) at 2.88 eV; (+1/0) shallow, about 0.05 eV from the conduction-band bottom by a hydrogen-like model. Not all of that study's levels are settled.", "At a charge of +3, it has 4 O at 1.81 to 1.87 Å, and 2 Ga atoms have moved 1.0 to 1.2 Å away from it. At a charge of +1, it has 1 O at 1.95 Å.", "No run was made at a charge of 0, so a deeper state there isn't ruled out. No run was made at a negative charge, since the search stops where PBEsol shows no level of the defect's own for more electrons, so such a state isn't ruled out. No search was made for a distortion that traps its electron on the host's atoms, and one so light is taken to stay free.", "HSE06 often makes so wide a gap too narrow, by a few tenths of an eV or, in the widest, by over 2 eV, so levels may lie further from one edge or both than is given, and one just inside the true gap may be missed."]}, "run_times": {"this_property": ["Our DFT code, r²SCAN single point (50 atoms, 16 k-points): 30 s on 4 vCPUs (AMD EPYC).", "Our DFT code, HSE06 single point with band energies (50 atoms, 8 k-points, bands at 1 k-point): 5.7 min on 16 vCPUs (AMD EPYC).", "Our DFT code, r²SCAN single point with band energies (50 atoms, 32 k-points, bands at 4 k-points): 14 s on 16 vCPUs (AMD EPYC).", "Our DFT code, r²SCAN DFPT Γ-point phonons, permittivity and Born charges with their ground state (50 atoms, 16 k-points, further k-points of its own for the field's response): 5.0 min on 16 vCPUs (AMD EPYC).", "pydefect, finite-size charge corrections, 14 runs: 2 to 3 s each on 4 vCPUs, summing to 30 s.", "Its runs, timed or not, include those on the perfect crystal, and the semilocal search for the defect's structures."]}}